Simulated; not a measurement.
{"formula": "Ta9W", "space_group": "P2_1/m", "property": "relaxed structure and formation energy", "method": {"name": "r²SCAN", "program": "dft", "known_error": "On alloys and other crystals with few anions or none in our tests, it missed measured formation enthalpies by 0.05 eV per atom and volumes by 1.5% on average. Its competing phases and elements may have used any of our builds. Put on one zero, their energies agreed within 0.13 meV per atom in nine of ten, but about one magnetic run in fifty ended in another state."}, "notes": ["A learned potential took the relaxation's first steps, and DFT finished it. No distortion of lower symmetry was looked for, except any that an order of spins or orbitals brings, so the crystal may be unstable against one.", "The values with spin–orbit coupling rest on a further run, with no atom moved. All the others leave it out.", "The hull is built from a list of measured and predicted phases of these elements, in the same method. Most of those were relaxed by a learned potential and then loosely by DFT, which in a few left the potential's cell as it was.", "In our tests the cohesive energies of 22 transition metals missed by 0.4 eV per atom on average, and a compound carries its elements' errors in proportion.", "The states at the Fermi level are averaged over about 0.1 eV.", "A label such as Ta1 counts that element's sites, in the structure's order.", "The formation energy is relative to bcc Ta and bcc W.", "Our list of phases has no other structure of this formula, so none was compared."], "values": {"formation_energy_eV_per_atom": -0.022, "energy_above_hull_meV_per_atom": 10, "cohesive_energy_eV_per_atom": 7.98, "band_gap_eV": 0.0, "states_at_fermi_level_per_eV_per_atom": 1.1, "unenhanced_sommerfeld_coefficient_mJ_per_K2_per_mol_of_atoms": 2.58, "density_g_per_cm3": 16.9, "volume_Å3_per_atom": 17.81, "magnetic_order": "none", "formation_energy_with_spin_orbit_eV_per_atom": -0.02, "band_gap_with_spin_orbit_eV": 0.0, "states_at_fermi_level_with_spin_orbit_per_eV_per_atom": 1.12, "dimensions_of_bonding": 3, "is_polar": false, "nearest_neighbours_Å": {"Ta–W": 2.78, "Ta–Ta": 2.82}, "neighbours": {"Ta1 and Ta7": "1 W at 2.78 to 2.79 Å and 13 Ta (7 at 2.83 to 2.88 and 6 at 3.24 to 3.38 Å)", "Ta2": "12 Ta (8 at 2.82 to 2.88 and 4 at 3.27 to 3.28 Å) and 2 W at 3.30 Å", "Ta3 and Ta9": "3 W at 2.79 to 2.82 Å and 11 Ta at 2.86 to 3.38 Å", "Ta4 and Ta6": "13 Ta (8 at 2.84 to 2.90 and 5 at 3.27 to 3.29 Å) and 1 W at 3.32 Å", "Ta5 and Ta8": "14 Ta (8 at 2.82 to 2.90 and 6 at 3.27 to 3.36 Å)", "W": "12 Ta (8 at 2.78 to 2.82 and 4 at 3.30 to 3.32 Å) and 2 W at 3.30 Å"}, "lowest_mixture_of_other_formulas": [{"formula": "Ta", "space_group": "P-42_1m", "share_of_atoms": 0.6, "formation_energy_eV_per_atom": -0.01, "lies_below_the_elements_reference": true, "structure_is_from": "the Materials Project"}, {"formula": "Ta3W", "space_group": "Immm", "share_of_atoms": 0.4, "formation_energy_eV_per_atom": -0.064, "structure_is_from": "Alexandria"}], "energy_above_that_mixture_meV_per_atom": 10}, "structure": {"cell": {"a": 8.068, "b": 4.646, "c": 9.866, "beta": 105.66}, "sites": [["Ta", "2e", 0.0491, 0.25, 0.3931], ["Ta", "2e", 0.1508, 0.25, 0.6967], ["Ta", "2e", 0.2419, 0.25, 0.9996], ["Ta", "2e", 0.3531, 0.25, 0.3001], ["Ta", "2e", 0.4492, 0.25, 0.5994], ["Ta", "2e", 0.5461, 0.25, 0.8991], ["Ta", "2e", 0.6556, 0.25, 0.198], ["Ta", "2e", 0.7518, 0.25, 0.5014], ["Ta", "2e", 0.8555, 0.25, 0.8072], ["W", "2e", 0.9493, 0.25, 0.1008]], "relaxed_in": "r²SCAN", "before_relaxation": {"source": "a guess, made by putting other elements into another crystal's structure, and relaxing or resizing it with learned potentials", "space_group": "P2_1/m", "cell": {"a": 8.091, "b": 4.649, "c": 9.867, "beta": 105.59}, "sites": [["Ta", "2e", 0.0489, 0.25, 0.3951], ["Ta", "2e", 0.1501, 0.25, 0.6988], ["Ta", "2e", 0.2416, 0.25, 0.9989], ["Ta", "2e", 0.3509, 0.25, 0.2989], ["Ta", "2e", 0.4501, 0.25, 0.6003], ["Ta", "2e", 0.5487, 0.25, 0.9002], ["Ta", "2e", 0.6542, 0.25, 0.1979], ["Ta", "2e", 0.7508, 0.25, 0.5011], ["Ta", "2e", 0.8556, 0.25, 0.8066], ["W", "2e", 0.9498, 0.25, 0.1003]]}}, "notes_on_the_results": {"notes": ["The relaxed crystal is itself among the listed phases, one built by analogy with a form of Ta₆Nb₃W.", "No lower state came from starting with parallel or opposed spins."]}, "run_times": {"relaxation_and_ground_state": ["The learned potential PET-MAD, first guess at the structure, which DFT may not use (20 atoms): 12 s on 4 vCPUs (AMD EPYC).", "r²SCAN single point (20 atoms, 32 k-points, spin-polarised): 48 s on 4 vCPUs (Intel Xeon).", "r²SCAN single point, 23 runs (20 atoms): from 11 s to 57 s (both of those: 96 k-points, spin-polarised, light settings) on 16 vCPUs, summing to 12 min.", "r²SCAN relaxation, 2 runs (20 atoms): 19 s (120 k-points, 5 steps) and 40 s (240 k-points, 4 steps) on 16 vCPUs (AMD EPYC).", "r²SCAN single point with band energies (20 atoms, 120 k-points, bands at 193 k-points): 22 s on 16 vCPUs (AMD EPYC).", "r²SCAN single point with density of states (20 atoms, 48 k-points, 384-point k-mesh for the density of states): 29 s on 16 vCPUs (Intel Xeon).", "r²SCAN+SOC single point with density of states (20 atoms, 48 k-points, 384-point k-mesh for the density of states): 1.8 min on 16 vCPUs (Intel Xeon).", "Together these used 4.3 vCPU-hours."]}}